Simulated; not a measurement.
{"fragment": "CH3C(C)O", "formula": "C3H3O", "covered_by": "O*, 12 in the cell, or 11.2 a nm²", "face": "RuAl(100)", "about": "Part of a network of reactions for the thermal atomic layer deposition of RuAl on itself. The slab was cut from the crystal at rev-vdW-DF2's lattice (a = 2.993 Å), and is 8.8 Å thick, with its lowest 57% of atoms held and Al outermost. In rev-vdW-DF2 it had the lowest surface energy of 8 endings of 5 low-index faces that aren't polar, each in its smallest cell, at chemical potentials midway between those of the film's equilibria with its two neighbouring solids. In rev-vdW-DF2's tests of this slab with Cl, CO and an adatom, a finer k-mesh than the energies' moved an energy of adsorption by up to 0.02 eV (0.9%), a wider cell (where the site was the same) by 0.02 eV (0.9%), and more held layers by 0.02 eV (1.2%), where the percentages are of those energies' mean size.", "method": "Plane-wave PAW DFT in our DFT code. rev-vdW-DF2 made the structures and vibrations, from starts that learned potentials proposed, and r²SCAN+rVV10, optB88-vdW and RPBE are single points on those structures. optB88-vdW is close kin to rev-vdW-DF2, so their agreement shows little. RPBE has no dispersion, so it binds large fragments too weakly, to the slab and to each other. A star marks what is adsorbed. Energies are electronic, with no zero-point energy unless they say so. PET-MAD ran with D3 dispersion. The slab is Al48Ru36, with its lowest 48 atoms held, in a cell of 1.07 nm² by 25 Å, with a dipole correction. Its k-mesh is 2×2 shifted for structures and 3×3 for energies, which are extrapolated from a Gaussian smearing of 0.2 eV. Each energy had a search for lower electronic states. rev-vdW-DF2's also tested for a magnet, and the other methods have spin only where it found one. In a bond or a structure the slab's atoms are marked (s) and the layer's (l), and z is from the slab's highest atom under the layer alone. Atoms count as bonded within 1.22 times the sum of their covalent radii plus 0.1 Å, and hollows of different stacking aren't told apart. Wavenumbers are with the slab held still, so by the reduced mass the stretch of a bond to one of its atoms is too low, by up to about half where that atom is much the lighter. The layer is held still too, so the stretch of a heavy atom's bond to one of its light atoms can be several times too low. The layer's copies are spectators, and whatever the equation names is added to them. Every structure has that same count, which stay whole on the slab but are arranged anew, and its energy is taken against the layer alone, as its own search arranged it, which needn't be the lowest way. What is added can squeeze the spectators into the rest of a small cell, which can cost more than on a wide face at this coverage. Only a metal atom that is added, bare or in a complex, may bond to spectators, and not if one of its ligands is their like. Any other bond to one counts as another species, and so as another step. Whether such a layer would form, or last at a process's temperature, isn't tested here.", "the_layer_alone_in_rev-vdW-DF2": {"copies_by_their_bonds": {"O to 3 Al": 6, "O to 2 Al": 3, "O to 2 Al and 1 Ru": 2, "O to 3 Al and 1 Ru": 1}, "it_rebuilds_the_face": "It moves atoms of the slab by up to about 1.5 Å."}, "known_errors": ["Against 9 binding energies of H, O and small molecules on Ru, Rh and Ir, derived from measurements, the mean absolute error was 0.33 eV (29% of the mean size) in rev-vdW-DF2, 0.49 (43%) in r²SCAN+rVV10, 0.33 (29%) in optB88-vdW and 0.29 (25%) in RPBE. In rev-vdW-DF2, all of them were too strong. RPBE's error is mostly that of NH₃ and two alkanes, which it binds too weakly or not at all. In rev-vdW-DF2, 7 differences between them of over 0.2 eV (0.61 on average) were 25% off, and 100% had the right sign. So rev-vdW-DF2 missed our pass mark (0.2 eV and 25%, with differences under 50% off and 85% right in sign). Trends between faces are barely tested. No measured case had a halogen, a precursor or a large ligand, or was on Mo or a compound.", "That check is of clean faces. Among spectators only two values were checked, water's binding among O on Ru and CO's barrier to burning among O on Rh (with 0.44 of a layer, against the measured 0.5), and the mean absolute error was 0.18 eV (20% of the mean size) in rev-vdW-DF2, 0.33 (37%) in r²SCAN+rVV10, 0.18 (21%) in optB88-vdW and 0.27 (30%) in RPBE. These are too few for a pass.", "A lower arrangement may exist. A fragment that is no step's reactant has seldom had such a start.", "Of 161 random states and tops on covered faces, a search twice as long from another seed found one lower by over 0.1 eV for 29 (18%), by 1.12 eV at most, and only a higher one for 25. It found one for 1 of the 2 that had none.", "In 14 random cases with no spin in the narrower cells, VASP's r²SCAN+rVV10 gave the saddles' heights over their two ends within 0.008 eV of this program's on average (1.0% of their mean size), and 0.04 eV at worst."], "search": "The learned potential PET-MAD relaxed 124 starts, and then 64 changes to the lowest. Some were set aside, as it bonded to a spectator (40 starts); two spectators came within bonding distance (8 starts); it broke up (3 starts); one of the slab's atoms left its site (2 starts). Another learned potential relaxed the lowest again. DFT relaxed 5 of the proposed structures.", "reaction": "3 CH4(g) + H2O(g) → CH3C(C)O* + 5.5 H2(g)", "in_rev-vdW-DF2": {"bonded": "C to 2 Al and 2 Ru; O to 1 Al", "bonded_on_the_clean_face": "C to 3 Al and 1 Ru; O to 1 Al", "bonds_to_the_slab_Å": {"C1–Ru(s)": [2.11, 2.17], "C1–Al(s)": [2.24, 2.34], "O7–Al(s)": [1.84]}, "own_bonds_Å": {"C1–C2": 1.42, "C2–C3": 1.51, "C3–H4": 1.1, "C3–H5": 1.1, "C3–H6": 1.1, "C2–O7": 1.34}, "bader_charge_e": -1.73, "bader_charges_e": {"C1": -1.03, "C2": 0.51, "C3": -0.0, "H4": 0.04, "H5": 0.04, "H6": 0.01, "O7": -1.29}, "work_function_eV": {"the_layer_alone": 4.94, "with_it": 4.55}, "to_the_nearest_spectators_Å": ["H6–O(l) 2.57", "O7–O(l) 2.82", "C1–O(l) 2.95"], "structure_Å": "C1 0.00 0.00 -0.70; C2 0.50 -0.03 0.62; C3 -0.27 0.13 1.91; H4 -0.20 -0.81 2.48; H5 0.19 0.91 2.54; H6 -1.33 0.38 1.77; O7 1.78 -0.32 0.84; Ru(s) 1.15 -0.62 -2.35; Ru(s) -1.20 0.73 -2.35; Al(s) -0.57 2.16 -0.53; Al(s) -1.52 -1.76 -0.44; Al(s) 2.87 -0.01 -0.61; O(l) -2.17 2.32 0.30; O(l) 3.32 1.76 -0.26; O(l) 0.05 -2.91 -0.24"}, "doubts": ["Some of these results are doubtful; see the notes after them."], "notes_on_the_results": {"doubts": ["CH3C(C)O*, with the layer, moves an atom of the slab by about 1.83 Å, so it doesn't simply lie on the face as that was cut.", "In rev-vdW-DF2 1 of 5 starts of CH3C(C)O* didn't stay as they were. The lowest of those moved an atom of the surface by 2.5 Å, 0.03 eV above the given state.", "The layer itself may not last. In rev-vdW-DF2 a structure of it in which one of the slab's atoms left its site lay 0.71 eV lower, and was set aside."]}, "run_times": ["a search for a fragment's layers with the learned potential PET-MAD (109 atoms): 3,048 s on 16 vCPUs (AMD EPYC).", "anneals by molecular dynamics, and relaxations with a learned potential, and not DFT (96 atoms): 109 s on one shared H100.", "relaxations with a learned potential, and not DFT, 2 runs (96 to 103 atoms): 2 s each on one shared H100.", "rev-vdW-DF2 relaxation of a slab in our DFT code, 10 runs (96 to 103 atoms): 70 to 320 s each on 16 vCPUs (AMD EPYC, Intel Xeon).", "rev-vdW-DF2 single point on a slab in our DFT code, with a search for lower electronic states, 3 runs (96 to 103 atoms): 33 to 498 s each on 16 vCPUs (AMD EPYC, Intel Xeon).", "a search for a fragment's poses with the learned potential PET-MAD (91 atoms): 760 s on 16 vCPUs (AMD EPYC).", "a search for a fragment's poses among spectators with the learned potential PET-MAD (103 atoms): 1,169 s on 16 vCPUs (Intel Xeon).", "r²SCAN+rVV10 single point on a slab in our DFT code, with a search for lower electronic states, 2 runs (96 to 103 atoms): 104 to 120 s each on 16 vCPUs (AMD EPYC).", "optB88-vdW single point on a slab in our DFT code, with a search for lower electronic states, 2 runs (96 to 103 atoms): 35 to 150 s each on 16 vCPUs (AMD EPYC, Intel Xeon).", "RPBE single point on a slab in our DFT code, with a search for lower electronic states, 2 runs (96 to 103 atoms): 29 to 71 s each on 16 vCPUs (AMD EPYC, Intel Xeon).", "rev-vdW-DF2 force constants of an adsorbate by finite differences in our DFT code, 2 runs (103 atoms): 361 to 797 s each on 16 vCPUs (AMD EPYC, Intel Xeon)."]}